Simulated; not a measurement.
{"formula": "In2S5", "space_group": "C2/c", "property": "relaxed structure and formation energy", "method": {"name": "r²SCAN+rVV10", "program": "dft", "known_error": "On layered crystals in our tests, it missed measured formation enthalpies by 0.08 eV per atom and volumes by 1.9% on average. Its competing phases and elements may have used any of our builds. Put on one zero, their energies agreed within 0.13 meV per atom in nine of ten, but about one magnetic run in fifty ended in another state."}, "notes": ["The hull is built from a list of measured and predicted phases of these elements, in the same method. Most of those were relaxed by a learned potential and then loosely by DFT, which in a few left the potential's cell as it was.", "A label such as In1 counts that element's sites, in the structure's order.", "The formation energy is relative to fcc In and orthorhombic S₈.", "The gap in r²SCAN+rVV10 is typically 20 to 30% too narrow, by our tests."], "caution": "Some of these results are doubtful; see the notes after them.", "structure": {"cell": {"a": 14.901, "b": 3.989, "c": 34.318, "beta": 100.05}, "sites": [["In", "8f", 0.0272, 0.2107, 0.4505], ["In", "8f", 0.1186, 0.2932, 0.6203], ["In", "8f", 0.2029, 0.1701, 0.7868], ["S", "4e", 0, 0.4041, 0.25], ["S", "8f", 0.022, 0.2026, 0.126], ["S", "8f", 0.0501, 0.2973, 0.798], ["S", "8f", 0.0713, 0.2962, 0.5413], ["S", "8f", 0.189, -0.0605, 0.9629], ["S", "8f", 0.199, 0.2315, 0.9148], ["S", "8f", 0.1913, 0.1743, 0.7083], ["S", "8f", 0.2171, -0.0791, 0.8676]], "relaxed_in": "r²SCAN+rVV10", "before_relaxation": {"source": "a guess, made by putting other elements into another crystal's structure, and relaxing or resizing it with learned potentials", "space_group": "C2/c", "cell": {"a": 15.252, "b": 4.021, "c": 37.198, "beta": 99.6}, "sites": [["In", "8f", 0.0162, 0.0679, 0.4369], ["In", "8f", 0.1352, 0.4286, 0.6176], ["In", "8f", 0.1974, 0.3228, 0.7795], ["S", "4e", 0, 0.2959, 0.25], ["S", "8f", 0.0461, 0.0669, 0.1311], ["S", "8f", 0.05, 0.412, 0.7941], ["S", "8f", 0.073, 0.437, 0.5486], ["S", "8f", 0.1755, 0.0097, 0.9545], ["S", "8f", 0.1885, 0.3041, 0.9103], ["S", "8f", 0.2002, 0.3298, 0.7097], ["S", "8f", 0.2039, 0.0048, 0.8665]]}}, "values": {"formation_energy_eV_per_atom": -0.471, "energy_above_hull_meV_per_atom": 81, "cohesive_energy_eV_per_atom": 3.42, "band_gap_eV": 1.4, "gap_is_direct": true, "least_direct_gap_eV": 1.4, "density_g_per_cm3": 3.87, "volume_Å3_per_atom": 23.91, "magnetic_order": "none", "dimensions_of_bonding": 2, "is_polar": false, "nearest_neighbours_Å": {"S–S": 2.05, "In–S": 2.43}, "neighbours": {"In1 and In2": "5 S (4 at 2.45 to 2.68 and 1 at 3.06 to 3.09 Å) [more S from 3.50 Å]", "In3": "5 S at 2.43 to 2.92 Å", "S1 and S6": "2 S at 2.05 to 2.09 Å (109 to 110° apart)", "S2": "3 In (1 at 2.47, 1 at 2.50 and 1 at 2.60 Å)", "S3 and S5": "1 S at 2.05 to 2.06 Å and 1 In at 2.43 to 2.45 Å (S–S–In 102°)", "S4 and S7": "4 In (3 at 2.50 to 2.68 and 1 at 3.06 to 3.09 Å)", "S8": "1 S at 2.09 Å and 2 In at 2.46 and 2.92 Å"}, "shortest_distances_of_other_pairs_Å": {"In–In": 3.56}, "lowest_mixture_of_other_formulas": [{"formula": "In2S3", "space_group": "I4_1/amd", "share_of_atoms": 0.714, "formation_energy_eV_per_atom": -0.772, "structure_is_from": "the Materials Project"}, {"formula": "S", "share_of_atoms": 0.286}], "energy_above_that_mixture_meV_per_atom": 81}, "notes_on_the_results": {"notes": ["DFT reaches this structure both by itself and after a learned potential has taken the relaxation's first steps. No distortion of lower symmetry was looked for, except any that an order of spins or orbitals brings, so the crystal may be unstable against one.", "The crystal's relaxation moved far from the starting structure.", "Through its 5 S, In1 shares edges with 4 In, and corners with 3 In (In–S–In 105 to 173°). Through its 5 S, In2 shares edges with 3 In, and corners with 5 In (In–S–In 107 to 173°). Through its 5 S, In3 shares edges with 3 In, and corners with 4 In (In–S–In 104 to 161°).", "The strongest bonds, judged by their lengths, form layers, and the shortest contact between those is In–S at 3.09 Å.", "Another structure of this formula, one built by analogy with a form of In₂Te₅, in space group Cc, lies 8 meV per atom below the crystal. That structure has a formation energy of −0.479 eV per atom and 23.6 Å³ per atom, and is listed with 14 atoms in its primitive cell. On its own mesh of k-points, that structure's gap is 1.4 eV in r²SCAN+rVV10.", "No moments survive from a start with parallel spins.", "The band gap is direct, at Γ."]}, "run_times": {"relaxation_and_ground_state": ["The learned potential PET-MAD, first guess at the structure, which DFT may not use (42 atoms): 19 s on 4 vCPUs (AMD EPYC).", "r²SCAN+rVV10 single point, 2 runs (42 atoms, 20 k-points, spin-polarised): 22 to 23 s each on 16 vCPUs (AMD EPYC).", "r²SCAN+rVV10 relaxation, 4 runs (42 atoms): from 13 s (12 k-points, 2 steps) to 49 s (20 k-points, 9 steps) on 16 vCPUs (AMD EPYC), summing to 1.8 min.", "r²SCAN+rVV10 single point with band energies, 2 runs (42 atoms, 20 k-points): 16 s (bands at 11 k-points) and 31 s (bands at 40 k-points) on 16 vCPUs (AMD EPYC).", "Together these used 55 vCPU-minutes."]}}